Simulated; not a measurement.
{"formula": "NiPt2Se6", "space_group": "C2/m", "property": "electric field gradients and quadrupole couplings", "method": {"name": "r²SCAN+rVV10", "program": "our DFT code", "known_error": "In our tests on 74 crystals, 83 quadrupole couplings of various elements lay typically 10% from the measured ones, and within 25% four times in five, though small ones can be far off."}, "notes": ["The gradients are for atoms at rest. Vzz is the tensor's principal value of largest size. A coupling is the size of eQVzz/h, for the isotope's tabulated quadrupole moment Q (Stone, IAEA, INDC(NDS)-0833, 2021). A site's number counts its element's sites in the structure's order.", "Spin–orbit coupling is left out, which can move the gradients at and beside Pt. In our tests it moved some heavy elements' by next to nothing, and Bi's in Bi₂Se₃ by over half.", "The gradient at Ni is less sure than the known error says. In our repeats of gradients over 0.3 × 10²¹ V/m² that passed our other checks, our DFT code's and VASP's sizes differed by over a quarter at 17 of 48 sites of Ni and 12 of 44 of Ir, against 4% of all others."], "caution": "Some of these results are doubtful; see the notes after them.", "structure": {"cell": {"a": 11.581, "b": 3.628, "c": 10.14, "beta": 113.79}, "sites": [["Ni", "2a", 0, 0, 0], ["Pt", "4i", 0.3363, 0, 0.6705], ["Se", "4i", 0.0031, 0, 0.237], ["Se", "4i", 0.3259, 0, 0.4181], ["Se", "4i", 0.3514, 0, 0.923]], "relaxed_in": "r²SCAN+rVV10", "starting_structure": "a calculated one from the Alexandria database"}, "values": {"sites": {"Ni": {"Vzz_1e21_V_per_m2": 1.34, "asymmetry": 0.92, "Vzz_axis": "at 33° to its shortest bond (to Se)", "isotope": "61Ni", "quadrupole_coupling_size_MHz": 5.25, "highest_NQR_line_MHz": 2.97}, "Pt": {"Vzz_1e21_V_per_m2": null}, "Se1": {"Vzz_1e21_V_per_m2": -5.4, "asymmetry": 0.79}, "Se2": {"Vzz_1e21_V_per_m2": -7.84, "asymmetry": 0.14}, "Se3": {"Vzz_1e21_V_per_m2": 4.47, "asymmetry": 0.49}}}, "ground_state": {"method": "r²SCAN+rVV10", "program": "our DFT code", "energy_above_hull_meV_per_atom": 30, "magnetic_order": "none"}, "notes_on_the_results": {"notes": ["In 10²¹ V/m², Vzz comes out as +8.07 (asymmetry 0.15) at Pt. That isn't given as a value, since it's what is left of large parts that cancel, on which our codes have disagreed.", "By Löwdin's projections, Ni's d orbitals hold 8.64 electrons, and dxy + dx²−y² − (dxz + dyz)/2 − dz² is +0.01, with z along the axis of Vzz. These counts move charge from anions to cations, so they compare only between sites with like neighbours, and to about 0.03 electron. A positive imbalance makes Vzz more positive, but uneven p orbitals, which aren't counted, often outweigh it.", "At Se1, Se2 and Se3, a coarser mesh of k-points may change the gradient by up to a quarter, or by 0.04 × 10²¹ V/m² where it is small.", "Where the asymmetry is near 1, Vzz's sign and axis say little.", "The remaining notes are on the crystal's structure and ground state.", "The ground state's bands, in r²SCAN+rVV10, touch or overlap only slightly, and that functional can close a real gap.", "Spin–orbit coupling takes the ground state's density of states at the Fermi level from 0.11 to 0.14 per eV per atom."]}, "run_times": {"this_property": ["Our DFT code, r²SCAN+rVV10 single point with electric field gradients, 2 runs (9 atoms): 39 s (972 k-points) and 42 s (2,304 k-points) on 16 vCPUs.", "Our DFT code, r²SCAN+rVV10 single point (9 atoms, 540 k-points): 24 s on 16 vCPUs (AMD EPYC).", "Together these used 28 vCPU-minutes."]}}